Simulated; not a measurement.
{"subject": "A step of wet etching: the Si–Ge bond of SiF₃–GeH₃, attacked in water by OH⁻, with 3 further water molecules", "context": "The cluster is a free molecule that stands for one site of SiGe, with no lattice to hold it. The etchant is met in TMAH, KOH and ammonia baths. Clusters and etchants are crossed systematically, so this needn't be a workable etch, and one step's rate isn't a film's etch rate.", "cluster_smiles": "F[Si:1](F)(F)[GeH3:2]", "etchant_smiles": "[OH-:3]", "numbered_atoms": "1 is the centre, 2 leaves it, and 3 or an atom like it attacks. Protons on N, O, S and halogens are free to move, so the names are of the starting forms.", "total_charge": -1, "method": {"search": "A learned potential (OrbMol-v2), with a correction for the solvent that we fitted to DFT, searched at random for the complexes, intermediates and saddles, with protons passing directly or by way of the other molecules. It kept only paths on which the named etchant breaks the named bond, though a water may bind the centre too, and which leave the cluster's other bonds whole. So an attack by another of the molecules, on another bond or on a capping group may be faster. Most of that search ran on a quicker network that we taught to copy the potential, which then refined the lowest. All structures are closed shells, so no path by way of radicals, or of the solid's own electrons and holes, was searched.", "structures_and_vibrations": "B3LYP-D4 in PySCF, in a C-PCM continuum of water with SMD's radii (but at least 2 Å for metals), then converged the lowest candidates, followed each saddle downhill to both its ends by relaxations in short steps, and gave the vibrations, by differences of its forces. Its basis is def2-SVP on H to F, and def2-TZVP on heavier atoms without the main groups' f functions, with diffuse functions on N, chalcogens and halogens. Every structure, vibration and energy here is from DFT or beyond. ", "energies": "Final energies are single points by PySCF, in the def2-TZVPD basis with density fitting, in SMD's continuum of water at 25 °C, with SMD18's radii for Br and I and at least 2 Å for each metal. Elements past Kr have def2's scalar-relativistic core potentials, and there is no other relativity, no spin–orbit coupling and no counterpoise correction. The second continuum is C-PCM, with 1.2 times the van der Waals radii (1.32 Å for H, and at least 2.4 Å for metals) and no surface tensions. The values in a vacuum are on the same structures. There most ions with two or more negative charges don't bind their last electrons, which only the basis holds in. CCSD(T) is a composite estimate of its basis limit in a vacuum, with ωB97M-V's solvation energy added: Hartree–Fock in quadruple zeta, MP2's correlation extrapolated from triple and quadruple zeta (both by PySCF), and Psi4's DLPNO-CCSD(T) less its local MP2 in triple zeta, with its normal cut-offs, but for a tight one on pairs and looser ones on triples. The bases are jun-cc-pV(n+d)Z for H, B to F and Al to Cl, cc-pwCVnZ for the d block, and aug-cc-pwCVnZ less its highest diffuse shell for the heavier p block, with core potentials from Cu on. The d block's outer cores and the heavier p block's d shells are correlated, and other cores are frozen. On 14 small reactions of ours, the local approximation was 0.014 eV (0.6% of their mean size) from canonical CCSD(T) on average, and at most 0.04 eV (3%), and bound every complex a little too weakly.", "charges_and_bond_orders": "Charges, Wiberg's bond orders (both in intrinsic atomic orbitals) and frontier levels are ωB97M-V's in SMD. Atoms are numbered by their lines in that point's own structure, and angles are in degrees.", "free_energies": "A free energy adds to each method's energy the zero-point and thermal terms of a rigid rotor and harmonic oscillator, with Grimme's free-rotor entropy for soft modes, at 1 mol/L. Each state is the lowest arrangement that was found for it, with no symmetry number or entropy of conformers, so values are for one bond. Changes of conformer and of hydrogen bonds, the moves of protons away from an intermediate's centre or within the reactants' and products' complexes, and a metal's uptake of water are all taken to be fast.", "barriers_and_rates": "The barrier is the largest rise in free energy along the path, from the separate reactants, their complex, or any intermediate that is reached before that rise's top. B3LYP-D4, with estimated thermal terms, judges which minima off the path are so reached. But where such a minimum seemed deep enough to raise the barrier, and its way in lay within about 30 kJ/mol of that top, ωB97M-V at 25 °C settles it for all methods. Every method's barrier is along the path that is lowest by ωB97M-V, which needn't be its own lowest. Rates are Eyring's, with no tunnelling or recrossing. The continuum is that of pure water at 25 °C at every temperature, which is a rough stand-in for a hot or concentrated bath, and its own entropy is counted in the energy. Bringing molecules together costs a gas's entropy here, so a barrier from the separate reactants probably grows too fast with temperature, by roughly 15 kJ/mol in 100 K, and these rates give no reliable activation energy."}, "known_errors": "These calculations missed their check against measurements, in every method. On 31 measured rates of molecules in water, ωB97M-V's barriers are 13 kJ/mol (17%) off on average, which is over a hundredfold in rate. It orders 49 of 53 clearly different pairs of molecules' rates rightly, but its differences are about as far off as the measured ones are large. Against 19 etch rates of Si, Ge and their compounds, each taken as one site's barrier, it's 27 kJ/mol (30%) off, and orders only 16 of 21 clear pairs rightly, so it doesn't predict selectivities. Its 22 activation energies are 30 kJ/mol (51%) too low on average. No molecule tested an oxidation, fluoride's attack on Si, or any bond of Si or Ge but Si–O, and nothing tested HfO₂, ZrO₂, a low-k film or any III–V compound but AlN. For bonds of Ge, ωB97M-V rightly makes SiGe slower than Si in TMAH, but with a barrier 40 kJ/mol (46%) too high. That of Ge in H₂O₂ is 57 (83%) too high, which wrongly makes it slower than Si there, though it really etches far faster. Water's own path also runs in such a bath, so a barrier above water's doesn't mean that this etchant slows the step. In our own tests, three new searches in place of the one, with an earlier and less thorough way of following them up, moved 102 barriers by 4 kJ/mol (6%) on average, 13 of them by over 10, and by at most 26. Converging and vibrating the structures again in a triple-zeta basis on every atom moved 21 smaller cases' barriers by 1.2 kJ/mol (1.4%) on average, and by at most 4. The forces leave out the grid's response. Adding it, on a finer grid, moved 34 structures' free energies by 0.3 kJ/mol on average (0.4% of a typical barrier), and by at most 3.", "separate_reactants": {"about": "The zero of every level is the cluster alone at 1 mol/L, and the etchant together with its waters at 1 mol/L, each in the continuum.", "cluster": {"centre": "Si2", "centre's_charge": 1.71, "centre's_neighbours": [{"atoms": "Si2–Ge5", "group": "GeH₃, which leaves", "length_ang": 2.375, "bond_order": 0.94, "charge": 0.2}, {"atoms": "Si2–F1", "group": "F", "length_ang": 1.605, "bond_order": 0.64, "charge": -0.58, "hydrogen_bonds_accepted": 0, "angle_from_the_leaving_atom": 114}, {"atoms": "Si2–F3", "group": "F", "length_ang": 1.605, "bond_order": 0.64, "charge": -0.58, "hydrogen_bonds_accepted": 0, "angle_from_the_leaving_atom": 114}, {"atoms": "Si2–F4", "group": "F", "length_ang": 1.605, "bond_order": 0.64, "charge": -0.58, "hydrogen_bonds_accepted": 0, "angle_from_the_leaving_atom": 114}], "highest_filled_eV": -11.028, "lowest_empty_eV": 0.856}, "etchant_with_its_waters": {"molecules": "OH⁻ + 3 H₂O", "highest_filled_eV": -9.85}}, "mechanism": "associative: the centre takes a new group, and the bond breaks afterwards", "lowest_path_found": [{"point": "the reactants' complex", "molecules": "GeSiH₃F₃ + OH⁻ + 3 H₂O", "free_energy_at_25_C_kJ_per_mol": {"ωB97M-V": 32.6, "PBE0-D3(BJ)": 34.2, "r²SCAN-D4": 29.9, "LC-ωPBE-D3(BJ)": 34.7, "CCSD(T)": 35.1, "ωB97M-V in C-PCM": 40.9}, "energy_without_thermal_terms_by_ωB97M-V_kJ_per_mol": -20.4, "centre": "Si2", "centre's_charge": 1.69, "centre's_neighbours": [{"atoms": "Si2–Ge5", "group": "GeH₃, which leaves", "length_ang": 2.376, "bond_order": 0.94, "charge": 0.2}, {"atoms": "Si2–F1", "group": "F", "length_ang": 1.605, "bond_order": 0.64, "charge": -0.57, "hydrogen_bonds_accepted": 0, "angle_from_the_leaving_atom": 116}, {"atoms": "Si2–F3", "group": "F", "length_ang": 1.604, "bond_order": 0.65, "charge": -0.57, "hydrogen_bonds_accepted": 0, "angle_from_the_leaving_atom": 116}, {"atoms": "Si2–F4", "group": "F", "length_ang": 1.607, "bond_order": 0.64, "charge": -0.58, "hydrogen_bonds_accepted": 0, "angle_from_the_leaving_atom": 111}]}, {"point": "held point 1", "what": "No lower saddle was found for this part, in which Si2–O7 forms. In its place this is the structure relaxed with Si2–O7 held apart, from which DFT falls to the bonded side when it's let go.", "force_left_on_that_bond_eV_per_ang": 0.08, "free_energy_at_25_C_kJ_per_mol": {"ωB97M-V": 42.0, "PBE0-D3(BJ)": 44.5, "r²SCAN-D4": 38.2, "LC-ωPBE-D3(BJ)": 46.3, "CCSD(T)": 46.8, "ωB97M-V in C-PCM": 45.0}, "energy_without_thermal_terms_by_ωB97M-V_kJ_per_mol": -19.6, "centre": "Si2", "centre's_charge": 1.69, "centre's_neighbours": [{"atoms": "Si2–Ge5", "group": "GeH₃, which leaves", "length_ang": 2.377, "bond_order": 0.94, "charge": 0.2}, {"atoms": "Si2–F1", "group": "F", "length_ang": 1.603, "bond_order": 0.65, "charge": -0.57, "hydrogen_bonds_accepted": 0, "angle_from_the_leaving_atom": 115}, {"atoms": "Si2–F3", "group": "F", "length_ang": 1.605, "bond_order": 0.64, "charge": -0.58, "hydrogen_bonds_accepted": 0, "angle_from_the_leaving_atom": 115}, {"atoms": "Si2–F4", "group": "F", "length_ang": 1.609, "bond_order": 0.64, "charge": -0.58, "hydrogen_bonds_accepted": 0, "angle_from_the_leaving_atom": 112}, {"atoms": "Si2–O7", "group": "OH₂", "length_ang": 3.367, "bond_order": 0, "charge": -0.86, "hydrogen_bonds_accepted": 0, "angle_from_the_leaving_atom": 70}]}, {"point": "intermediate 1", "what": "an adduct", "molecules": "GeSiH₅OF₃ + OH⁻ + 2 H₂O", "free_energy_at_25_C_kJ_per_mol": {"ωB97M-V": 18.8, "PBE0-D3(BJ)": 14.3, "r²SCAN-D4": 5.7, "LC-ωPBE-D3(BJ)": 17.5, "CCSD(T)": 27.0, "ωB97M-V in C-PCM": 12.2}, "energy_without_thermal_terms_by_ωB97M-V_kJ_per_mol": -46.8, "centre": "Si2", "centre's_charge": 1.69, "centre's_neighbours": [{"atoms": "Si2–Ge5", "group": "GeH₃, which leaves", "length_ang": 2.39, "bond_order": 0.89, "charge": 0.12}, {"atoms": "Si2–F1", "group": "F", "length_ang": 1.639, "bond_order": 0.6, "charge": -0.6, "hydrogen_bonds_accepted": 0, "angle_from_the_leaving_atom": 121}, {"atoms": "Si2–F3", "group": "F", "length_ang": 1.639, "bond_order": 0.6, "charge": -0.6, "hydrogen_bonds_accepted": 0, "angle_from_the_leaving_atom": 121}, {"atoms": "Si2–F4", "group": "F", "length_ang": 1.691, "bond_order": 0.53, "charge": -0.64, "hydrogen_bonds_accepted": 0, "angle_from_the_leaving_atom": 95}, {"atoms": "Si2–O8", "group": "OH₂", "length_ang": 1.873, "bond_order": 0.42, "charge": -0.75, "hydrogen_bonds_accepted": 0, "angle_from_the_leaving_atom": 92}]}, {"point": "saddle 1", "what": "Between the two ends of its descents, H15 moves from O7 to O9 and H17 moves from O8 to O7.", "unstable_mode_per_cm": "362i", "that_mode_mostly_changes": ["O9–H15", "O7–H15"], "free_energy_at_25_C_kJ_per_mol": {"ωB97M-V": 16.9, "PBE0-D3(BJ)": 11.2, "r²SCAN-D4": 1.6, "LC-ωPBE-D3(BJ)": 14.6, "CCSD(T)": 25.8, "ωB97M-V in C-PCM": 9.3}, "energy_without_thermal_terms_by_ωB97M-V_kJ_per_mol": -45.9, "note": "By ωB97M-V, with the thermal terms, it lies under a neighbouring minimum, and so is no barrier from that side.", "centre": "Si2", "centre's_charge": 1.7, "centre's_neighbours": [{"atoms": "Si2–Ge5", "group": "GeH₃, which leaves", "length_ang": 2.39, "bond_order": 0.88, "charge": 0.12}, {"atoms": "Si2–F1", "group": "F", "length_ang": 1.64, "bond_order": 0.59, "charge": -0.6, "hydrogen_bonds_accepted": 0, "angle_from_the_leaving_atom": 121}, {"atoms": "Si2–F3", "group": "F", "length_ang": 1.641, "bond_order": 0.59, "charge": -0.6, "hydrogen_bonds_accepted": 0, "angle_from_the_leaving_atom": 121}, {"atoms": "Si2–F4", "group": "F", "length_ang": 1.694, "bond_order": 0.52, "charge": -0.64, "hydrogen_bonds_accepted": 0, "angle_from_the_leaving_atom": 94}, {"atoms": "Si2–O8", "group": "OH₂", "length_ang": 1.861, "bond_order": 0.43, "charge": -0.76, "hydrogen_bonds_accepted": 0, "angle_from_the_leaving_atom": 92}], "other_changing_bonds": [{"atoms": "O7–H15", "length_ang": 1.117, "bond_order": 0.53}, {"atoms": "O7–H17", "length_ang": 1.455, "bond_order": 0.24}, {"atoms": "O8–H17", "length_ang": 1.058, "bond_order": 0.6}, {"atoms": "O9–H15", "length_ang": 1.341, "bond_order": 0.34}]}, {"point": "intermediate 2", "what": "an adduct", "molecules": "GeSiH₄OF₃⁻ + 3 H₂O", "free_energy_at_25_C_kJ_per_mol": {"ωB97M-V": -69.7, "PBE0-D3(BJ)": -61.7, "r²SCAN-D4": -66.3, "LC-ωPBE-D3(BJ)": -66.5, "CCSD(T)": -64.3, "ωB97M-V in C-PCM": -76.5}, "energy_without_thermal_terms_by_ωB97M-V_kJ_per_mol": -144.8, "centre": "Si2", "centre's_charge": 1.68, "centre's_neighbours": [{"atoms": "Si2–Ge5", "group": "GeH₃, which leaves", "length_ang": 2.394, "bond_order": 0.86, "charge": 0.09}, {"atoms": "Si2–F1", "group": "F", "length_ang": 1.712, "bond_order": 0.48, "charge": -0.65, "hydrogen_bonds_accepted": 0, "angle_from_the_leaving_atom": 90}, {"atoms": "Si2–F3", "group": "F", "length_ang": 1.649, "bond_order": 0.59, "charge": -0.6, "hydrogen_bonds_accepted": 0, "angle_from_the_leaving_atom": 120}, {"atoms": "Si2–F4", "group": "F", "length_ang": 1.752, "bond_order": 0.45, "charge": -0.64, "hydrogen_bonds_accepted": 1, "angle_from_the_leaving_atom": 91}, {"atoms": "Si2–O6", "group": "OH", "length_ang": 1.683, "bond_order": 0.69, "charge": -0.88, "hydrogen_bonds_accepted": 1, "angle_from_the_leaving_atom": 124}]}, {"point": "saddle 2", "what": "Between the two ends of its descents, Si2–Ge5 breaks.", "unstable_mode_per_cm": "93i", "that_mode_mostly_changes": ["Si2–Ge5"], "free_energy_at_25_C_kJ_per_mol": {"ωB97M-V": -19.4, "PBE0-D3(BJ)": -11.1, "r²SCAN-D4": -19.5, "LC-ωPBE-D3(BJ)": 8.5, "CCSD(T)": -17.4, "ωB97M-V in C-PCM": -30.9}, "energy_without_thermal_terms_by_ωB97M-V_kJ_per_mol": -86.1, "centre": "Si2", "centre's_charge": 2.04, "centre's_neighbours": [{"atoms": "Si2–Ge5", "group": "GeH₃, which leaves", "length_ang": 3.338, "bond_order": 0.18, "charge": -0.34}, {"atoms": "Si2–F1", "group": "F", "length_ang": 1.616, "bond_order": 0.61, "charge": -0.6, "hydrogen_bonds_accepted": 0, "angle_from_the_leaving_atom": 173}, {"atoms": "Si2–F3", "group": "F", "length_ang": 1.598, "bond_order": 0.64, "charge": -0.57, "hydrogen_bonds_accepted": 0, "angle_from_the_leaving_atom": 78}, {"atoms": "Si2–F4", "group": "F", "length_ang": 1.602, "bond_order": 0.62, "charge": -0.57, "hydrogen_bonds_accepted": 0, "angle_from_the_leaving_atom": 75}, {"atoms": "Si2–O8", "group": "OH", "length_ang": 1.587, "bond_order": 0.87, "charge": -0.93, "hydrogen_bonds_accepted": 0, "angle_from_the_leaving_atom": 84}], "other_imaginary_modes_counted_as_real_per_cm": ["53i"]}, {"point": "intermediate 3", "what": "an intermediate with the bond broken and a new group on the centre", "molecules": "SiHOF₃ + GeH₃⁻ + 3 H₂O", "free_energy_at_25_C_kJ_per_mol": {"ωB97M-V": -36.9, "PBE0-D3(BJ)": -32.9, "r²SCAN-D4": -42.5, "LC-ωPBE-D3(BJ)": -12.7, "CCSD(T)": -36.7, "ωB97M-V in C-PCM": -49.9}, "energy_without_thermal_terms_by_ωB97M-V_kJ_per_mol": -95.8, "centre": "Si2", "centre's_charge": 2.12, "centre's_neighbours": [{"atoms": "Si2–Ge5", "group": "GeH₃, which leaves", "length_ang": 4.326, "bond_order": 0, "charge": -0.39}, {"atoms": "Si2–F1", "group": "F", "length_ang": 1.593, "bond_order": 0.64, "charge": -0.57, "hydrogen_bonds_accepted": 0, "angle_from_the_leaving_atom": 61}, {"atoms": "Si2–F3", "group": "F", "length_ang": 1.592, "bond_order": 0.65, "charge": -0.58, "hydrogen_bonds_accepted": 0, "angle_from_the_leaving_atom": 149}, {"atoms": "Si2–F4", "group": "F", "length_ang": 1.592, "bond_order": 0.64, "charge": -0.57, "hydrogen_bonds_accepted": 0, "angle_from_the_leaving_atom": 58}, {"atoms": "Si2–O8", "group": "OH", "length_ang": 1.576, "bond_order": 0.9, "charge": -0.96, "hydrogen_bonds_accepted": 0, "angle_from_the_leaving_atom": 101}], "imaginary_modes_counted_as_real_per_cm": ["9i"]}, {"point": "held point 2", "what": "No lower saddle was found for this part, in which Si2–O7 forms. In its place this is the structure relaxed with Si2–O7 held apart, from which DFT falls to the bonded side when it's let go.", "force_left_on_that_bond_eV_per_ang": 0.01, "free_energy_at_25_C_kJ_per_mol": {"ωB97M-V": -31.0, "PBE0-D3(BJ)": -20.9, "r²SCAN-D4": -33.8, "LC-ωPBE-D3(BJ)": -1.7, "CCSD(T)": -32.6, "ωB97M-V in C-PCM": -39.0}, "energy_without_thermal_terms_by_ωB97M-V_kJ_per_mol": -91.0, "centre": "Si2", "centre's_charge": 2.11, "centre's_neighbours": [{"atoms": "Si2–Ge5", "group": "GeH₃, which leaves", "length_ang": 5.48, "bond_order": 0, "charge": -0.41}, {"atoms": "Si2–F1", "group": "F", "length_ang": 1.592, "bond_order": 0.64, "charge": -0.58, "hydrogen_bonds_accepted": 0, "angle_from_the_leaving_atom": 114}, {"atoms": "Si2–F3", "group": "F", "length_ang": 1.595, "bond_order": 0.64, "charge": -0.58, "hydrogen_bonds_accepted": 0, "angle_from_the_leaving_atom": 137}, {"atoms": "Si2–F4", "group": "F", "length_ang": 1.591, "bond_order": 0.65, "charge": -0.57, "hydrogen_bonds_accepted": 0, "angle_from_the_leaving_atom": 47}, {"atoms": "Si2–O6", "group": "OH", "length_ang": 1.574, "bond_order": 0.89, "charge": -0.95, "hydrogen_bonds_accepted": 0, "angle_from_the_leaving_atom": 72}, {"atoms": "Si2–O7", "group": "OH₂", "length_ang": 3.37, "bond_order": 0, "charge": -0.83, "hydrogen_bonds_accepted": 0, "angle_from_the_leaving_atom": 46}]}, {"point": "intermediate 4", "what": "an intermediate with the bond broken and a new group on the centre", "molecules": "SiH₃O₂F₃ + GeH₃⁻ + 2 H₂O", "free_energy_at_25_C_kJ_per_mol": {"ωB97M-V": -42.2, "PBE0-D3(BJ)": -32.6, "r²SCAN-D4": -45.8, "LC-ωPBE-D3(BJ)": -19.1, "CCSD(T)": -40.7, "ωB97M-V in C-PCM": -53.7}, "energy_without_thermal_terms_by_ωB97M-V_kJ_per_mol": -116.2, "centre": "Si2", "centre's_charge": 2.02, "centre's_neighbours": [{"atoms": "Si2–Ge5", "group": "GeH₃, which leaves", "length_ang": 4.399, "bond_order": 0, "charge": -0.35}, {"atoms": "Si2–F1", "group": "F", "length_ang": 1.631, "bond_order": 0.59, "charge": -0.6, "hydrogen_bonds_accepted": 0, "angle_from_the_leaving_atom": 67}, {"atoms": "Si2–F3", "group": "F", "length_ang": 1.671, "bond_order": 0.55, "charge": -0.64, "hydrogen_bonds_accepted": 0, "angle_from_the_leaving_atom": 141}, {"atoms": "Si2–F4", "group": "F", "length_ang": 1.632, "bond_order": 0.59, "charge": -0.6, "hydrogen_bonds_accepted": 0, "angle_from_the_leaving_atom": 127}, {"atoms": "Si2–O6", "group": "OH", "length_ang": 1.635, "bond_order": 0.77, "charge": -0.93, "hydrogen_bonds_accepted": 0, "angle_from_the_leaving_atom": 74}, {"atoms": "Si2–O8", "group": "OH₂", "length_ang": 1.872, "bond_order": 0.42, "charge": -0.72, "hydrogen_bonds_accepted": 0, "angle_from_the_leaving_atom": 42}]}, {"point": "saddle 3", "what": "Between the two ends of its descents, H14 moves from O7 to Ge5.", "unstable_mode_per_cm": "869i", "that_mode_mostly_changes": ["O7–H14", "Ge5–H14"], "free_energy_at_25_C_kJ_per_mol": {"ωB97M-V": -44.5, "PBE0-D3(BJ)": -38.2, "r²SCAN-D4": -55.3, "LC-ωPBE-D3(BJ)": -28.2, "CCSD(T)": -40.2, "ωB97M-V in C-PCM": -59.2}, "energy_without_thermal_terms_by_ωB97M-V_kJ_per_mol": -108.9, "note": "By ωB97M-V, with the thermal terms, it lies under a neighbouring minimum, and so is no barrier from that side.", "centre": "Si2", "centre's_charge": 2.02, "centre's_neighbours": [{"atoms": "Si2–Ge5", "group": "GeH₃, which leaves", "length_ang": 4.198, "bond_order": 0, "charge": -0.18}, {"atoms": "Si2–F1", "group": "F", "length_ang": 1.634, "bond_order": 0.59, "charge": -0.6, "hydrogen_bonds_accepted": 0, "angle_from_the_leaving_atom": 69}, {"atoms": "Si2–F3", "group": "F", "length_ang": 1.636, "bond_order": 0.59, "charge": -0.6, "hydrogen_bonds_accepted": 0, "angle_from_the_leaving_atom": 131}, {"atoms": "Si2–F4", "group": "F", "length_ang": 1.69, "bond_order": 0.54, "charge": -0.64, "hydrogen_bonds_accepted": 0, "angle_from_the_leaving_atom": 139}, {"atoms": "Si2–O6", "group": "OH", "length_ang": 1.665, "bond_order": 0.7, "charge": -0.89, "hydrogen_bonds_accepted": 1, "angle_from_the_leaving_atom": 71}, {"atoms": "Si2–O7", "group": "OH₂", "length_ang": 1.785, "bond_order": 0.5, "charge": -0.78, "hydrogen_bonds_accepted": 0, "angle_from_the_leaving_atom": 42}], "other_changing_bonds": [{"atoms": "Ge5–H14", "length_ang": 1.913, "bond_order": 0.47}, {"atoms": "O7–H14", "length_ang": 1.187, "bond_order": 0.44}]}, {"point": "the products' complex", "molecules": "SiH₂O₂F₃⁻ + GeH₄ + 2 H₂O", "free_energy_at_25_C_kJ_per_mol": {"ωB97M-V": -167.5, "PBE0-D3(BJ)": -144.4, "r²SCAN-D4": -160.9, "LC-ωPBE-D3(BJ)": -158.6, "CCSD(T)": -164.3, "ωB97M-V in C-PCM": -174.5}, "energy_without_thermal_terms_by_ωB97M-V_kJ_per_mol": -236.5, "centre": "Si2", "centre's_charge": 2.0, "centre's_neighbours": [{"atoms": "Si2–Ge5", "group": "GeH₄, which leaves", "length_ang": 4.313, "bond_order": 0, "charge": 0.39}, {"atoms": "Si2–F1", "group": "F", "length_ang": 1.644, "bond_order": 0.59, "charge": -0.61, "hydrogen_bonds_accepted": 0}, {"atoms": "Si2–F3", "group": "F", "length_ang": 1.69, "bond_order": 0.51, "charge": -0.66, "hydrogen_bonds_accepted": 0}, {"atoms": "Si2–F4", "group": "F", "length_ang": 1.717, "bond_order": 0.5, "charge": -0.65, "hydrogen_bonds_accepted": 0}, {"atoms": "Si2–O6", "group": "OH", "length_ang": 1.678, "bond_order": 0.68, "charge": -0.89, "hydrogen_bonds_accepted": 1}, {"atoms": "Si2–O9", "group": "OH", "length_ang": 1.675, "bond_order": 0.69, "charge": -0.89, "hydrogen_bonds_accepted": 1}]}], "barrier": {"at_25_C_kJ_per_mol": {"ωB97M-V": 50.4, "PBE0-D3(BJ)": 50.6, "r²SCAN-D4": 46.8, "LC-ωPBE-D3(BJ)": 75.0, "CCSD(T)": 46.9, "ωB97M-V in C-PCM": 45.7}, "range_over_the_methods_kJ_per_mol": 29.3, "that_range_as_percent_of_ωB97M-V's_barrier": 58, "by_ωB97M-V_it_runs": "from intermediate 2 to saddle 2", "its_parts_by_ωB97M-V_kJ_per_mol": {"energy_in_a_vacuum": 35.2, "the_continuum": 23.5, "zero_point_energy": -8.3, "thermal_enthalpy": -0.9, "minus_T_times_entropy": 0.9}, "the_same_rise_by_the_structures'_B3LYP-D4_kJ_per_mol": 60.6}, "rates": [{"celsius": 25, "barrier_by_ωB97M-V_kJ_per_mol": 50.4, "log10_of_the_rate_per_second_with_1_mol_per_L_of_etchant": {"ωB97M-V": 4.0, "PBE0-D3(BJ)": 3.9, "r²SCAN-D4": 4.6, "LC-ωPBE-D3(BJ)": -0.4, "CCSD(T)": 4.6, "ωB97M-V in C-PCM": 4.8}}, {"celsius": 80, "barrier_by_ωB97M-V_kJ_per_mol": 52.3, "log10_of_the_rate_per_second_with_1_mol_per_L_of_etchant": {"ωB97M-V": 5.1, "PBE0-D3(BJ)": 4.8, "r²SCAN-D4": 5.7, "LC-ωPBE-D3(BJ)": 1.7, "CCSD(T)": 4.4, "ωB97M-V in C-PCM": 4.7}}], "net_reaction": {"about": "That bond's reaction with the neutral reagent, between separate molecules in the continuum with no explicit water, each at 1 mol/L but for water, which is pure. Against eight measured equilibria, ωB97M-V's net reactions are 28 kJ/mol (109%) too favourable for the four in which HF replaces a borate's OH, and 6 (47%) off on average for the rest.", "smiles": "F[Si](F)(F)[GeH3] + O >> O[Si](F)(F)F + [GeH4]", "free_energy_at_25_C_kJ_per_mol": {"ωB97M-V": -101.2, "PBE0-D3(BJ)": -88.8, "r²SCAN-D4": -103.5, "LC-ωPBE-D3(BJ)": -93.2, "CCSD(T)": -102.6, "ωB97M-V in C-PCM": -110.0}, "energy_without_thermal_terms_by_ωB97M-V_kJ_per_mol": -85.3}, "other_saddles_or_held_points": {"about": "These are the structures' own B3LYP-D4 energies, with no thermal terms, above the reactants' complex. None is on the paths above.", "list": [{"between": ["intermediate 2", "an adduct"], "is_a_saddle": true, "energy_kJ_per_mol": -81.5, "changing_bonds_ang": ["Si–O 2.36"]}, {"between": ["the products' complex", "an intermediate with the bond broken and a new group on the centre"], "is_a_saddle": true, "energy_kJ_per_mol": -44.1, "changing_bonds_ang": ["Ge–H 1.92", "O–H 1.18"]}, {"between": ["intermediate 4", "an adduct"], "is_a_saddle": true, "energy_kJ_per_mol": -39.6, "changing_bonds_ang": ["Si–Ge 3.23"]}, {"between": ["intermediate 4", "an intermediate with the bond broken and a new group on the centre"], "is_a_saddle": true, "energy_kJ_per_mol": -37.5, "changing_bonds_ang": ["Si–O 2.91"]}, {"between": ["the products' complex", "an adduct"], "is_a_saddle": true, "energy_kJ_per_mol": -35.2, "changing_bonds_ang": ["Si–Ge 3.30", "Ge–H 2.46"]}, {"between": ["an intermediate with the bond broken and a new group on the centre", "an adduct"], "is_a_saddle": true, "energy_kJ_per_mol": -31.3, "changing_bonds_ang": ["Si–Ge 3.49", "O–H 1.05", "O–H 1.45"]}]}, "starts_in_the_search": 7382, "series": ["Si–GeH₃, with F or GeH₃ on the centre, in which what changes is the number of GeH₃ groups on the centre", "Si–GeH₃, with H or F on the centre, in which what changes is the number of F groups on the centre", "Si–GeH₃, with OH or F on the centre, in which what changes is the number of F groups on the centre", "MF₃–M′H₃, in which what changes is the elements M and M′", "SiF₃–GeH₃ with each etchant"], "structures_ang": {"the separate cluster": ["F -0.537 0.198 -2.225", "Si 0.325 -0.375 -0.998", "F 0.239 -1.971 -1.153", "F 1.845 -0.012 -1.363", "Ge -0.368 0.425 1.128", "H -0.158 1.944 1.137", "H 0.503 -0.270 2.182", "H -1.849 0.060 1.293"], "the reactants' complex": ["F 2.130 0.271 -0.594", "Si 1.188 1.519 -0.235", "F 0.912 1.394 1.341", "F 2.162 2.792 -0.363", "Ge -0.742 1.771 -1.598", "O 0.195 -1.815 -1.852", "O -2.144 0.047 1.685", "O 1.562 -1.597 2.226", "O -0.523 -1.726 0.657", "H -1.301 3.167 -1.288", "H -1.758 0.676 -1.270", "H -0.262 1.682 -3.052", "H 1.114 -1.511 -1.864", "H -1.520 -0.636 1.261", "H -2.409 0.624 0.955", "H 0.748 -1.645 1.614", "H 1.664 -0.654 2.419", "H -0.939 -2.584 0.828", "H -0.077 -1.774 -0.870"], "held point 1": ["F 1.527 -0.067 0.761", "Si 1.994 -0.550 -0.694", "F 1.565 -2.093 -0.792", "F 3.599 -0.607 -0.582", "Ge 1.267 0.819 -2.496", "O -1.168 0.359 2.687", "O -1.367 -0.621 -0.883", "O -1.466 1.759 0.562", "O -1.212 -1.947 1.567", "H 2.523 1.436 -3.131", "H 0.353 1.911 -1.932", "H 0.531 -0.071 -3.503", "H -1.899 0.483 3.309", "H -1.300 -1.201 -0.089", "H -1.408 0.280 -0.485", "H -0.647 2.262 0.448", "H -1.349 1.237 1.449", "H -0.347 -2.348 1.737", "H -1.196 -1.039 2.065"], "intermediate 1": ["F -1.119 0.634 -2.776", "Si 0.122 1.176 -1.853", "F 1.642 0.896 -2.399", "F 0.091 2.672 -2.640", "Ge -0.270 2.094 0.318", "O 1.886 -1.188 0.658", "O -1.708 -1.571 0.214", "O 0.199 -0.567 -1.172", "O -0.061 -1.918 2.093", "H -0.431 3.628 0.303", "H 0.898 1.744 1.264", "H -1.548 1.484 0.932", "H 2.255 -0.390 1.066", "H -2.328 -0.886 0.504", "H -1.072 -1.747 1.038", "H 0.955 -0.767 -0.504", "H -0.641 -0.932 -0.701", "H 1.123 -1.512 1.308", "H 0.007 -2.849 2.349"], "saddle 1": ["F -1.186 0.538 -2.757", "Si 0.065 1.127 -1.874", "F 1.579 0.879 -2.455", "F -0.025 2.606 -2.694", "Ge -0.295 2.097 0.281", "O 1.945 -1.136 0.687", "O -1.622 -1.607 0.229", "O 0.196 -0.586 -1.159", "O -0.069 -1.853 2.114", "H -0.488 3.627 0.234", "H 0.901 1.795 1.210", "H -1.546 1.480 0.943", "H 2.295 -0.322 1.078", "H -2.283 -0.947 0.484", "H -0.963 -1.747 1.120", "H 0.968 -0.749 -0.517", "H -0.639 -0.981 -0.642", "H 1.192 -1.443 1.323", "H -0.025 -2.778 2.396"], "intermediate 2": ["F 1.293 0.516 -2.358", "Si 0.440 -0.761 -1.601", "F 0.752 -1.740 -2.890", "F -0.439 -2.084 -0.863", "Ge 1.961 -0.668 0.245", "O -0.974 0.147 -1.703", "O -1.877 -1.471 1.474", "O -0.954 2.447 -0.173", "O -0.832 1.027 2.184", "H 2.097 0.775 0.789", "H 1.580 -1.565 1.445", "H 3.387 -1.090 -0.190", "H -1.758 -0.308 -1.360", "H -1.496 -0.597 1.719", "H -1.376 -1.740 0.682", "H -0.937 1.687 -0.802", "H -0.141 2.941 -0.356", "H -0.833 1.577 1.362", "H 0.106 0.909 2.397"], "saddle 2": ["F 2.757 2.777 0.264", "Si 1.570 1.799 0.761", "F 1.390 2.334 2.256", "F 2.344 0.397 0.736", "Ge -0.587 -0.413 2.023", "O -1.810 0.915 -0.894", "O -0.754 -0.882 -2.636", "O 0.428 2.070 -0.307", "O 1.104 -1.896 -0.877", "H -0.932 -0.941 3.496", "H -2.125 -0.429 1.538", "H -0.309 -1.897 1.450", "H -2.095 0.412 -0.107", "H -1.516 0.227 -1.547", "H -1.323 -1.614 -2.916", "H -0.074 -1.294 -2.046", "H -0.451 1.581 -0.447", "H 1.777 -1.215 -0.712", "H 0.604 -1.931 -0.036"], "intermediate 3": ["F -0.472 -2.679 0.479", "Si -0.504 -2.295 -1.066", "F -0.953 -3.619 -1.827", "F -1.712 -1.270 -1.227", "Ge -1.349 0.765 1.872", "O 1.970 0.364 -0.974", "O -0.085 2.137 -1.380", "O 0.871 -1.784 -1.642", "O 1.959 0.056 1.729", "H -2.547 -0.295 1.827", "H -1.872 1.554 0.567", "H -2.099 1.756 2.885", "H 1.270 1.046 -1.136", "H -0.558 1.933 -2.202", "H 2.428 0.732 2.244", "H 1.340 -0.886 -1.364", "H -0.723 1.921 -0.669", "H 2.043 0.305 0.014", "H 0.991 0.258 1.872"], "held point 2": ["F -2.526 0.745 2.139", "Si -2.313 1.462 0.734", "F -3.593 2.401 0.576", "F -1.082 2.456 0.907", "Ge 2.876 1.378 -1.029", "O -2.231 0.488 -0.500", "O 0.488 -0.134 1.715", "O 0.467 -2.569 0.229", "O -0.285 -0.664 -1.613", "H 1.599 1.191 -2.005", "H 2.945 -0.197 -0.699", "H 1.938 1.680 0.251", "H -1.402 0.029 -0.921", "H 1.005 0.451 1.126", "H -0.183 -3.264 0.420", "H 1.312 -3.032 0.118", "H 0.027 -1.387 -1.019", "H 0.473 -0.040 -1.680", "H 0.484 -0.994 1.249"], "intermediate 4": ["F -2.722 0.602 -1.087", "Si -1.409 -0.027 -1.823", "F -2.378 -0.894 -2.872", "F -0.724 0.780 -3.064", "Ge -0.768 0.681 2.471", "O -0.684 -1.370 -1.236", "O 1.429 -1.347 0.541", "O -0.438 1.141 -0.728", "O 2.173 0.903 -0.844", "H -1.999 -0.017 3.206", "H 0.288 -0.462 2.883", "H -0.386 1.644 3.683", "H 0.047 -1.306 -0.579", "H 2.517 0.702 -1.729", "H 1.086 -1.066 1.415", "H 1.879 -2.193 0.693", "H -0.610 1.064 0.285", "H 0.566 1.127 -0.840", "H 2.135 0.038 -0.375"], "saddle 3": ["F -2.311 -0.811 1.559", "Si -1.960 -0.933 -0.032", "F -2.980 -0.275 -1.130", "F -2.816 -2.387 -0.107", "Ge 1.237 0.770 2.090", "O -0.546 -1.649 -0.541", "O -1.142 0.648 0.110", "O 1.828 -0.487 -1.359", "O 0.102 1.523 -2.095", "H 2.633 0.456 1.404", "H 1.332 -0.263 3.282", "H 1.652 2.080 2.870", "H -0.616 -2.597 -0.733", "H -0.264 0.717 0.905", "H -0.752 1.026 -0.730", "H 1.023 -0.957 -1.039", "H 2.251 -0.168 -0.543", "H 0.475 2.410 -1.976", "H 0.853 0.899 -1.937"], "the products' complex": ["F -0.576 3.492 0.266", "Si -0.231 1.885 0.277", "F 0.593 2.076 1.741", "F -1.082 1.719 -1.204", "Ge -0.527 -1.605 -2.241", "O -1.300 0.840 1.042", "O -0.135 -1.276 2.384", "O 2.252 -0.903 0.904", "O 1.192 1.364 -0.436", "H -0.276 -3.043 -2.730", "H 0.649 -0.713 -2.675", "H -1.829 -1.076 -2.866", "H -1.978 0.480 0.451", "H -0.595 -0.507 1.970", "H -0.042 -1.037 3.318", "H 1.473 -1.106 1.467", "H -0.647 -1.600 -0.711", "H 1.970 -0.104 0.411", "H 1.090 1.115 -1.367"]}, "run_times": ["search by a learned potential (OrbMol-v2) plus a model of solvation, 2 runs (11 to 19 atoms): 298 to 1,232 s each on 16 vCPUs (AMD EPYC).", "convergence of saddles, with the descents to their ends, by B3LYP-D4 in C-PCM water, in PySCF, 12 runs (19 atoms): 210 to 1,270 s each on 8 vCPUs (AMD EPYC, Intel Xeon).", "relaxation of the lowest candidates by B3LYP-D4 in C-PCM water, in PySCF, 6 runs (19 atoms): 160 to 367 s each on 8 vCPUs (AMD EPYC, Intel Xeon).", "vibrations by B3LYP-D4 in C-PCM water, in PySCF, 11 runs (19 atoms): 281 to 519 s each on 16 vCPUs (AMD EPYC, Intel Xeon).", "def2-TZVPD single points in PySCF, in four functionals in SMD water, and in ωB97M-V also in C-PCM and a vacuum, 19 runs (3 to 19 atoms): 18 to 431 s each on 4 vCPUs (AMD EPYC).", "search by a learned potential (OrbMol-v2) plus a model of solvation, 4 runs (3 to 8 atoms): 10 to 93 s each on 4 vCPUs (AMD EPYC).", "relaxation of the lowest candidates by B3LYP-D4 in C-PCM water, in PySCF, 5 runs (3 to 11 atoms): 16 to 108 s each on 4 vCPUs (AMD EPYC).", "vibrations by B3LYP-D4 in C-PCM water, in PySCF, 5 runs (3 to 11 atoms): 7 to 101 s each on 4 vCPUs (AMD EPYC)."]}